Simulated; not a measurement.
{"defect": "a vacancy of O", "place": "5.8 Å into the orthorhombic HfO₂ from interface 1, orthorhombic HfO₂(100) under amorphous SiO₂", "stack": "orthorhombic HfO₂(100) on amorphous SiO₂", "series": ["the vacancy at site 57 in a stack of orthorhombic Hf₀.₅Zr₀.₅O₂(100) on amorphous SiO₂, and in stacks of the same bonding, by the share of Zr among Hf and Zr", "the O vacancy in a stack of orthorhombic HfO₂(100) on amorphous SiO₂, by its depth at interface 1, orthorhombic HfO₂(100) under amorphous SiO₂"], "model": "The clean cell has 261 atoms and is 11.3 × 11.3 Å in the plane. It repeats 13 Å of orthorhombic HfO₂ and 13 Å of amorphous SiO₂, with no vacuum. The periodic stack has 13 Å of orthorhombic HfO₂(100), at its own lattice, and 13 Å of amorphous SiO₂, with two abrupt interfaces and no hydrogen. The crystal's longest axis is normal to the interfaces, so it is polarised along them, and not across them. The glass was melted and quenched between the crystal's faces, with springs to keep the crystal whole, on the learned potential NEP89, and then annealed on the learned potential PET-MAD, while a restraint kept the layers from polarising along the normal. This one was chosen from 8 that r²SCAN relaxed, by their energies, gaps, built-in fields and odd coordinations. r²SCAN aged it by keeping whichever of 210 local disturbances lowered it, and relaxed its atoms and its period. It is one model of many possible local structures.", "method": "Plane-wave PAW DFT in our DFT code, with waves that fade out about a cutoff of 510 eV and end at 561, the one k-point (¼, ¼, ¼) and 0.01 eV of Gaussian smearing. The meta-GGA r²SCAN and the screened hybrid HSE06 each relaxed all the atoms, at a fixed lattice. The learned potential PET-MAD, which knows no charge, relaxed 34 starts near this site and proposed 2 forms. Rough neutral single points, and then the relaxed states' orbitals, suggested which charges could be stable with the Fermi level between about -0.2 and 6.3 eV on HSE06's scale below. No charge past ±4 was tried, nor past ±2 in a cell that differs from the clean one only by an O atom or an added H. r²SCAN relaxed the likeliest forms, and some that were built by rule, with the charge +2, +1, 0, −1 or −2. In each charge that it held, it also relaxed any new form among the lowest two that another learned potential found from those forms and 32 or more distortions. That search had two rounds, whose starts and forms are counted together, repeats included. The second had more and other distortions, and handed up to twice as many forms to r²SCAN. HSE06 relaxed the lowest of them and further starts, with the charge +2, +1, 0, −1 or −2. Each charge's lowest state was then solved again, in every functional, with a free spin and a search for lower electronic states. A charge counts only if it stays at the defect. Its periodic images are removed by this study's own solution of Komsa and Pasquarello's model, with a Gaussian charge and a fitted dipole between layers of calculated permittivity, lined up at the far atoms. As a check, HSE06 relaxed each state again in a cell of twice the area, without that search. A layer's band edges are calculated apart, in the same functional on a k-mesh, and lined up by the potential at its inner atoms. They are the bulk material's, and lack a thin layer's confinement, though a monolayer's are those of the lone sheet. A crystal's have r²SCAN's shift from spin–orbit coupling, which nothing else has, and a glass's lie in the tails of its bands. No energy has vibrations or temperature.", "known_errors": "Against 10 measured levels of dangling bonds at Si and SiC under SiO₂, HSE06 was 0.58 eV off on average (28% of the gap). That failed our check, as it did no better between like cases than predicting no change. On Si its +1/0 levels were on average 0.31 eV too low (28%), and its 0/−1 levels 0.13 eV too high (12%). On SiC those of a C adatom over a second-layer C, which may not be the measured centre, were 2.01 eV too high (62%). Against 46 measured levels of main-group defects in bulk crystals, placed in the middle of such stacks' channels, HSE06 gave a value for 43, and was 0.13 eV off on average (7% of the gap). That missed our marks, but beat predicting no change between like cases. Against 24 measured levels of transition metals placed likewise, HSE06 was 0.18 eV off on average (13% of the gap). That passed our check. Against 9 measured levels in insulators, which are less surely assigned, HSE06 gave a value for 7, and was 0.54 eV off on average (8% of the insulator's calculated gap), mostly too low. That missed our marks, but beat predicting no change between like cases. Against 36 measured valence offsets at insulators, HSE06 was 0.73 eV off on average (36% of their size), mostly too low. That missed our marks, but beat predicting no change between like cases. HSE06's isotropic hyperfine couplings were a median of 22% from 9 measured ones. That missed our marks, but beat predicting no change between like cases. This stack's HSE06 barrier for holes from orthorhombic HfO₂ into amorphous SiO₂, as a mean over its interfaces, is 0.52 eV (52%) under the median of 2 laboratories' measurements. A 4×4 k-mesh moved r²SCAN's formation energies of seven defects by up to 0.03 eV (about 1%) in a stack on Si that is 12 Å wide, and a Si vacancy's by 0.18 eV (about 5%) in one of 11 Å. The search for forms had one round unless the method says two, and it can miss a lower one, above all in a glass. After one round, a harder search put some charge over 0.1 eV lower in r²SCAN in 18 of 70 random defects, by 0.55 eV on average (19% of those formation energies) and up to 1.3. After two, a third round did so in 8 of 50 others, by 0.47 eV on average (23% of those formation energies) and up to 1.0. A state with fewer than two unpaired electrons had our DFT code's light search for lower electronic states, and its standard one lowered none of 180 such states. In 139 defects, VASP's r²SCAN levels on the same structures differed by 0.02 eV on average (0.8% of the first layer's HSE06 gap).", "conventions": "Edges, levels and orbitals count from each functional's own valence edge of orthorhombic HfO₂, where that layer comes nearest to the defect. A formation energy has the Fermi level there, and exchanges atoms with O₂ molecules. Atoms keep their numbers in the clean stack. The near atoms' places count from the defect's centre, with z across the layers. Each is at its periodic image nearest that, so a bond may cross the cell's edge. An IAO charge is an atom's charge in our DFT code's intrinsic atomic orbitals. A distortion includes any shift of whole layers against each other, which so small a cell can exaggerate.", "the_site_in_the_clean_stack_in_HSE06": {"atoms": [{"atom": "O57", "bonds_angstrom": ["Hf 2.030", "Hf 2.115", "Hf 2.130"], "bond_angles_degrees": [106.2, 125.8, 127.0], "iao_charge": -0.77}], "distances_between_its_neighbours_angstrom": [3.39, 3.7, 3.71]}, "band_edges_eV": {"HSE06": {"orthorhombic HfO₂": {"valence": 0.0, "conduction": 6.03}, "amorphous SiO₂": {"valence": -0.59, "conduction": 6.88}}, "HISS": {"orthorhombic HfO₂": {"valence": 0.0, "conduction": 6.91}, "amorphous SiO₂": {"valence": -0.63, "conduction": 7.91}}, "TASK": {"orthorhombic HfO₂": {"valence": 0.0, "conduction": 5.81}, "amorphous SiO₂": {"valence": -0.59, "conduction": 7.91}}, "r²SCAN": {"orthorhombic HfO₂": {"valence": 0.0, "conduction": 4.89}, "amorphous SiO₂": {"valence": -0.52, "conduction": 5.84}}, "G₀W₀ from HSE06, in the bulk crystal, on HSE06's scale, with no like correction to the defect's levels": {"known_error": "G₀W₀'s edges aren't shown to be better than the hybrids'. It has no vertex terms or vibrations, its gap of Si is 1.41 eV, or 26% over the 1.12 measured at room temperature, and a start from r²SCAN made seven crystals' gaps 6 to 15% narrower.", "orthorhombic HfO₂": {"valence": -0.82, "conduction": 6.08}}}, "lowest held charges as the Fermi level rises through the gap of orthorhombic HfO₂": {"HSE06": ["+2", "+1", "0", "−2"], "HISS": ["+2", "+1", "0", "−1", "−2"], "TASK": ["+2", "+1", "0", "−2"], "r²SCAN": ["+2", "+1", "0", "−1", "−2"]}, "charge_transition_levels": [{"charges": "+2/+1", "eV": {"HSE06": 3.67, "HISS": 4.28, "TASK": 3.25, "r²SCAN": 2.87}, "against orthorhombic HfO₂": {"in the gap": ["HSE06", "HISS", "TASK", "r²SCAN"]}, "in_HSE06": {"both_charges_can_be_the_lowest": true, "mass_weighted_distortion_angstrom_root_u": 4.5, "from the edges of orthorhombic HfO₂, eV": {"over_valence": 3.67, "under_conduction": 2.36}, "from the edges of amorphous SiO₂, eV": {"over_valence": 4.25, "under_conduction": 3.22}, "at the fixed atoms of charge +2": {"vertical_level_eV": 4.92, "relaxation_energy_eV": 1.25}, "at the fixed atoms of charge +1": {"vertical_level_eV": 2.4, "relaxation_energy_eV": 1.26}, "eV in a cell of twice the area": 3.6}}, {"charges": "+1/0", "eV": {"HSE06": 4.1, "HISS": 4.77, "TASK": 3.75, "r²SCAN": 3.36}, "against orthorhombic HfO₂": {"in the gap": ["HSE06", "HISS", "TASK", "r²SCAN"]}, "in_HSE06": {"both_charges_can_be_the_lowest": true, "mass_weighted_distortion_angstrom_root_u": 3.7, "from the edges of orthorhombic HfO₂, eV": {"over_valence": 4.1, "under_conduction": 1.93}, "from the edges of amorphous SiO₂, eV": {"over_valence": 4.68, "under_conduction": 2.79}, "at the fixed atoms of charge +1": {"vertical_level_eV": 5.08, "relaxation_energy_eV": 0.99}, "at the fixed atoms of charge 0": {"vertical_level_eV": 3.05, "relaxation_energy_eV": 1.05}, "eV in a cell of twice the area": 4.07}}, {"charges": "0/−1", "eV": {"HSE06": 5.32, "HISS": 6.09, "TASK": 4.92, "r²SCAN": 4.45}, "against orthorhombic HfO₂": {"in the gap": ["HSE06", "HISS", "TASK", "r²SCAN"]}, "in_HSE06": {"both_charges_can_be_the_lowest": true, "mass_weighted_distortion_angstrom_root_u": 3.1, "from the edges of orthorhombic HfO₂, eV": {"over_valence": 5.32, "under_conduction": 0.71}, "from the edges of amorphous SiO₂, eV": {"over_valence": 5.91, "under_conduction": 1.56}, "at the fixed atoms of charge 0": {"vertical_level_eV": 6.12, "relaxation_energy_eV": 0.8}, "at the fixed atoms of charge −1": {"vertical_level_eV": 4.4, "relaxation_energy_eV": 0.92}, "eV in a cell of twice the area": 5.33}}, {"charges": "−1/−2", "eV": {"HSE06": 5.33, "HISS": 6.12, "TASK": 4.89, "r²SCAN": 4.52}, "against orthorhombic HfO₂": {"in the gap": ["HSE06", "HISS", "TASK", "r²SCAN"]}, "in_HSE06": {"both_charges_can_be_the_lowest": true, "mass_weighted_distortion_angstrom_root_u": 3.1, "from the edges of orthorhombic HfO₂, eV": {"over_valence": 5.33, "under_conduction": 0.7}, "from the edges of amorphous SiO₂, eV": {"over_valence": 5.92, "under_conduction": 1.55}, "at the fixed atoms of charge −1": {"vertical_level_eV": 6.11, "relaxation_energy_eV": 0.78}, "at the fixed atoms of charge −2": {"vertical_level_eV": 4.47, "relaxation_energy_eV": 0.86}, "eV in a cell of twice the area": 5.35}}], "U = E(q+1) + E(q−1) − 2E(q), in eV, by q": {"+1": {"HSE06": 0.43, "HISS": 0.48, "TASK": 0.5, "r²SCAN": 0.48}, "0": {"HSE06": 1.22, "HISS": 1.32, "TASK": 1.17, "r²SCAN": 1.1}, "−1": {"HSE06": 0.01, "HISS": 0.04, "TASK": -0.03, "r²SCAN": 0.07}}, "charge_states": [{"charge": "+2", "formation_energy_eV": {"HSE06": -1.19, "HISS": -2.06, "r²SCAN": 0.65}, "in_HSE06": {"net_spin_moment_mu_B": 0, "atoms": [{"atom": "Hf23", "bonds_angstrom": {"O76": 2.008, "O62": 2.07, "O70": 2.078, "O86": 2.109, "O52": 2.122, "O73": 2.178}, "iao_charge": 1.53, "iao_charge_in_the_clean_stack": 1.56}, {"atom": "Hf32", "bonds_angstrom": {"O94": 1.978, "O107": 2.014, "O77": 2.095, "O90": 2.101, "O120": 2.156, "O66": 2.21}, "iao_charge": 1.53, "iao_charge_in_the_clean_stack": 1.56}, {"atom": "Hf27", "bonds_angstrom": {"O54": 2.01, "O67": 2.053, "O78": 2.073, "O69": 2.11, "O81": 2.143, "O77": 2.159}, "iao_charge": 1.54, "iao_charge_in_the_clean_stack": 1.55}], "distances_across_the_defect_angstrom": {"Hf32–Hf27": 3.82, "Hf23–Hf27": 4.1, "Hf23–Hf32": 4.13}, "largest_move_of_a_host_atom_angstrom": {"within 5 Å": 0.39, "beyond": 0.19}, "localised_orbitals": [{"eV": 4.74, "spin": "both", "filling": 0.0, "share_on_the_near_atoms": 0.84, "largest_shares": {"Hf23": 0.19, "Hf27": 0.12, "Hf32": 0.09, "O77": 0.09}}], "included_correction_for_periodic_images_eV": 0.02, "near_atoms_angstrom": {"O77": [1.99, -0.39, 0.69], "Hf23": [-2.08, 0.15, -0.93], "Hf27": [1.83, 1.32, -0.61], "Hf32": [0.54, -1.15, 2.0], "O86": [-0.5, 0.33, -2.31], "O94": [-0.66, 0.36, 2.42], "O73": [-2.06, 1.68, 0.62], "O90": [-1.16, -2.14, 1.25], "O69": [2.05, -0.35, -1.87], "O81": [1.11, 2.32, 1.14], "O52": [-1.76, -1.9, -1.37], "O54": [0.55, 2.64, -1.43], "O66": [1.21, -2.77, 0.66], "Hf38": [-0.69, 2.47, 2.13], "O74": [0.86, -2.61, -2.0], "Hf28": [-0.58, -3.33, -0.44], "O70": [-3.32, -0.57, 0.58], "O62": [-2.53, 1.89, -1.95], "O120": [2.01, -0.31, 3.33], "O67": [3.51, 1.71, 0.5], "O76": [-3.72, -0.35, -1.97], "O78": [3.17, 1.93, -2.07], "O107": [0.9, -2.58, 3.37]}}, "change of HSE06's formation energy in a cell of twice the area, eV": 0.09}, {"charge": "+1", "formation_energy_eV": {"HSE06": 2.48, "HISS": 2.23, "r²SCAN": 3.52}, "in_HSE06": {"net_spin_moment_mu_B": 1, "atoms": [{"atom": "Hf23", "bonds_angstrom": {"O62": 2.088, "O70": 2.101, "O76": 2.105, "O86": 2.135, "O52": 2.136, "O73": 2.207}, "iao_charge": 1.42, "iao_charge_in_the_clean_stack": 1.56}, {"atom": "Hf32", "bonds_angstrom": {"O94": 1.989, "O107": 2.065, "O77": 2.118, "O90": 2.128, "O120": 2.189, "O66": 2.219}, "iao_charge": 1.43, "iao_charge_in_the_clean_stack": 1.56}, {"atom": "Hf27", "bonds_angstrom": {"O54": 2.019, "O67": 2.087, "O69": 2.117, "O78": 2.129, "O81": 2.139, "O77": 2.181}, "iao_charge": 1.43, "iao_charge_in_the_clean_stack": 1.55}], "distances_across_the_defect_angstrom": {"Hf32–Hf27": 3.6, "Hf23–Hf27": 3.88, "Hf23–Hf32": 3.89}, "largest_move_of_a_host_atom_angstrom": {"within 5 Å": 0.18, "beyond": 0.08}, "hirshfeld_spins": {"Hf23": 0.27, "Hf32": 0.2, "Hf27": 0.2}, "hyperfine_couplings_MHz": [{"atom": "Hf23", "isotope": "Hf-177", "isotropic": 174.6, "principal_values": [160.3, 162.2, 201.4]}, {"atom": "Hf27", "isotope": "Hf-177", "isotropic": 77.5, "principal_values": [69.8, 70.9, 91.7]}, {"atom": "Hf32", "isotope": "Hf-177", "isotropic": 60.5, "principal_values": [52.0, 53.7, 75.7]}, {"atom": "O77", "isotope": "O-17", "isotropic": -14.6, "principal_values": [-23.3, -10.4, -10.3]}], "localised_orbitals": [{"eV": 2.81, "spin": "up", "filling": 1.0, "share_on_the_near_atoms": 0.89, "largest_shares": {"Hf23": 0.23, "Hf27": 0.15, "Hf32": 0.15, "O77": 0.07}}, {"eV": 4.87, "spin": "down", "filling": 0.0, "share_on_the_near_atoms": 0.85, "largest_shares": {"Hf23": 0.19, "Hf27": 0.15, "Hf32": 0.15, "O77": 0.06}}, {"eV": 5.71, "spin": "up", "filling": 0.0, "share_on_the_near_atoms": 0.66, "largest_shares": {"Hf23": 0.16, "Hf27": 0.1, "Hf32": 0.1, "Hf28": 0.06}}], "included_correction_for_periodic_images_eV": 0.0, "near_atoms_angstrom": {"Hf23": [-1.93, 0.15, -0.87], "Hf32": [0.53, -1.07, 1.88], "Hf27": [1.77, 1.27, -0.56], "O77": [2.18, -0.45, 0.71], "O86": [-0.55, 0.32, -2.49], "O94": [-0.7, 0.36, 2.49], "O73": [-2.1, 1.71, 0.68], "O69": [2.03, -0.37, -1.88], "O81": [1.11, 2.31, 1.19], "O90": [-1.16, -2.24, 1.31], "O52": [-1.74, -1.92, -1.37], "O54": [0.52, 2.61, -1.41], "O66": [1.21, -2.77, 0.62], "Hf38": [-0.7, 2.47, 2.15], "O70": [-3.28, -0.56, 0.58], "Hf28": [-0.57, -3.32, -0.44], "O74": [0.88, -2.63, -2.03], "O62": [-2.5, 1.88, -1.9], "O120": [1.99, -0.27, 3.3], "O67": [3.49, 1.73, 0.52], "O76": [-3.66, -0.37, -1.97], "O78": [3.14, 1.91, -2.06], "O107": [0.88, -2.52, 3.31]}}, "change of HSE06's formation energy in a cell of twice the area, eV": 0.02}, {"charge": "0", "formation_energy_eV": {"HSE06": 6.58, "HISS": 6.99, "r²SCAN": 6.88}, "in_HSE06": {"net_spin_moment_mu_B": 0, "atoms": [{"atom": "Hf23", "bonds_angstrom": {"O62": 2.117, "O70": 2.118, "O52": 2.138, "O86": 2.153, "O76": 2.234, "O73": 2.239}, "iao_charge": 1.34, "iao_charge_in_the_clean_stack": 1.56}, {"atom": "Hf32", "bonds_angstrom": {"O94": 1.996, "O77": 2.134, "O90": 2.134, "O107": 2.159, "O120": 2.236, "O66": 2.239}, "iao_charge": 1.33, "iao_charge_in_the_clean_stack": 1.56}, {"atom": "Hf27", "bonds_angstrom": {"O54": 2.022, "O81": 2.138, "O69": 2.139, "O67": 2.139, "O77": 2.192, "O78": 2.229}, "iao_charge": 1.32, "iao_charge_in_the_clean_stack": 1.55}], "distances_across_the_defect_angstrom": {"Hf32–Hf27": 3.4, "Hf23–Hf32": 3.65, "Hf23–Hf27": 3.66}, "largest_move_of_a_host_atom_angstrom": {"within 5 Å": 0.08, "beyond": 0.04}, "localised_orbitals": [{"eV": 3.37, "spin": "both", "filling": 1.0, "share_on_the_near_atoms": 0.89, "largest_shares": {"Hf23": 0.23, "Hf32": 0.19, "Hf27": 0.18, "O77": 0.05}}, {"eV": 5.85, "spin": "both", "filling": 0.0, "share_on_the_near_atoms": 0.69, "largest_shares": {"Hf23": 0.15, "Hf32": 0.12, "Hf28": 0.08, "Hf27": 0.07}}], "included_correction_for_periodic_images_eV": 0.0, "near_atoms_angstrom": {"Hf23": [-1.81, 0.13, -0.81], "Hf32": [0.5, -1.01, 1.78], "Hf27": [1.68, 1.21, -0.52], "O77": [2.28, -0.5, 0.71], "O86": [-0.55, 0.31, -2.55], "O94": [-0.73, 0.36, 2.53], "O69": [2.05, -0.39, -1.9], "O73": [-2.12, 1.73, 0.72], "O81": [1.12, 2.32, 1.21], "O90": [-1.16, -2.27, 1.33], "O52": [-1.74, -1.93, -1.38], "O54": [0.52, 2.61, -1.41], "O66": [1.23, -2.78, 0.61], "Hf38": [-0.71, 2.46, 2.15], "O70": [-3.25, -0.56, 0.58], "Hf28": [-0.55, -3.3, -0.45], "O74": [0.89, -2.64, -2.05], "O62": [-2.45, 1.85, -1.85], "O120": [1.98, -0.25, 3.27], "O67": [3.47, 1.73, 0.52], "O76": [-3.64, -0.39, -1.98], "O78": [3.14, 1.88, -2.06], "O107": [0.87, -2.51, 3.29]}}, "change of HSE06's formation energy in a cell of twice the area, eV": 0.0}, {"charge": "−1", "formation_energy_eV": {"HSE06": 11.9, "HISS": 13.08, "r²SCAN": 11.33}, "in_HSE06": {"net_spin_moment_mu_B": 1, "atoms": [{"atom": "Hf23", "bonds_angstrom": {"O86": 2.142, "O52": 2.143, "O70": 2.148, "O62": 2.201, "O73": 2.318, "O76": 2.346, "Hf32": 3.457}, "iao_charge": 1.22, "iao_charge_in_the_clean_stack": 1.56}, {"atom": "Hf32", "bonds_angstrom": {"O94": 2.011, "O77": 2.137, "O90": 2.14, "O107": 2.209, "O66": 2.239, "O120": 2.314, "Hf23": 3.457}, "iao_charge": 1.24, "iao_charge_in_the_clean_stack": 1.56}, {"atom": "Hf27", "bonds_angstrom": {"O54": 2.018, "O81": 2.136, "O67": 2.159, "O69": 2.162, "O77": 2.198, "O78": 2.284}, "iao_charge": 1.3, "iao_charge_in_the_clean_stack": 1.55}], "distances_across_the_defect_angstrom": {"Hf32–Hf27": 3.37, "Hf23–Hf32": 3.46, "Hf23–Hf27": 3.54}, "largest_move_of_a_host_atom_angstrom": {"within 5 Å": 0.17, "beyond": 0.06}, "hirshfeld_spins": {"Hf23": 0.25, "Hf28": 0.15, "Hf32": 0.14, "Hf27": 0.12}, "hyperfine_couplings_MHz": [{"atom": "Hf27", "isotope": "Hf-177", "isotropic": 94.1, "principal_values": [89.4, 91.0, 101.8]}, {"atom": "Hf23", "isotope": "Hf-177", "isotropic": -39.4, "principal_values": [-49.9, -41.0, -27.2]}, {"atom": "Hf32", "isotope": "Hf-177", "isotropic": -32.2, "principal_values": [-38.4, -32.7, -25.4]}, {"atom": "O90", "isotope": "O-17", "isotropic": -4.9, "principal_values": [-12.1, -1.5, -1.2]}], "localised_orbitals": [{"eV": 3.07, "spin": "up", "filling": 1.0, "share_on_the_near_atoms": 0.89, "largest_shares": {"Hf23": 0.24, "Hf32": 0.19, "Hf27": 0.17, "O77": 0.04}}, {"eV": 3.44, "spin": "down", "filling": 1.0, "share_on_the_near_atoms": 0.89, "largest_shares": {"Hf23": 0.25, "Hf32": 0.21, "Hf27": 0.17, "O77": 0.05}}, {"eV": 4.71, "spin": "up", "filling": 1.0, "share_on_the_near_atoms": 0.85, "largest_shares": {"Hf23": 0.22, "Hf32": 0.13, "Hf28": 0.1, "Hf27": 0.1}}, {"eV": 5.88, "spin": "down", "filling": 0.0, "share_on_the_near_atoms": 0.74, "largest_shares": {"Hf23": 0.15, "Hf32": 0.14, "Hf28": 0.1, "Hf27": 0.08}}, {"eV": 6.15, "spin": "up", "filling": 0.0, "share_on_the_near_atoms": 0.43, "largest_shares": {"Hf23": 0.17, "Hf12": 0.07, "Hf32": 0.06, "O86": 0.03}}], "included_correction_for_periodic_images_eV": 0.01, "near_atoms_angstrom": {"Hf23": [-1.7, 0.07, -0.76], "Hf32": [0.46, -1.03, 1.7], "Hf27": [1.64, 1.23, -0.51], "O77": [2.27, -0.5, 0.69], "O86": [-0.52, 0.3, -2.53], "O94": [-0.77, 0.33, 2.53], "O69": [2.05, -0.37, -1.91], "O73": [-2.17, 1.75, 0.76], "O81": [1.13, 2.38, 1.22], "O90": [-1.17, -2.37, 1.39], "O52": [-1.8, -1.98, -1.39], "O54": [0.59, 2.67, -1.46], "O66": [1.28, -2.83, 0.65], "Hf38": [-0.71, 2.43, 2.11], "Hf28": [-0.54, -3.25, -0.43], "O70": [-3.23, -0.58, 0.61], "O74": [0.9, -2.63, -2.06], "O62": [-2.42, 1.84, -1.84], "O120": [1.99, -0.24, 3.26], "O67": [3.46, 1.73, 0.52], "O76": [-3.65, -0.39, -1.98], "O78": [3.16, 1.88, -2.07], "O107": [0.86, -2.5, 3.3]}}, "change of HSE06's formation energy in a cell of twice the area, eV": 0.01}, {"charge": "−2", "formation_energy_eV": {"HSE06": 17.23, "HISS": 19.2, "r²SCAN": 15.85}, "in_HSE06": {"net_spin_moment_mu_B": 0, "atoms": [{"atom": "Hf23", "bonds_angstrom": {"O86": 2.134, "O52": 2.144, "O70": 2.161, "O62": 2.322, "O73": 2.362, "O76": 2.44, "Hf32": 3.257}, "iao_charge": 1.14, "iao_charge_in_the_clean_stack": 1.56}, {"atom": "Hf32", "bonds_angstrom": {"O94": 2.03, "O77": 2.14, "O90": 2.154, "O66": 2.236, "O107": 2.294, "O120": 2.429, "Hf23": 3.257}, "iao_charge": 1.11, "iao_charge_in_the_clean_stack": 1.56}, {"atom": "Hf27", "bonds_angstrom": {"O54": 2.015, "O81": 2.125, "O67": 2.17, "O77": 2.195, "O69": 2.201, "O78": 2.369}, "iao_charge": 1.27, "iao_charge_in_the_clean_stack": 1.55}], "distances_across_the_defect_angstrom": {"Hf23–Hf32": 3.26, "Hf32–Hf27": 3.29, "Hf23–Hf27": 3.45}, "largest_move_of_a_host_atom_angstrom": {"within 5 Å": 0.28, "beyond": 0.12}, "localised_orbitals": [{"eV": 3.19, "spin": "both", "filling": 1.0, "share_on_the_near_atoms": 0.89, "largest_shares": {"Hf23": 0.25, "Hf32": 0.21, "Hf27": 0.17, "O77": 0.04}}, {"eV": 4.76, "spin": "both", "filling": 1.0, "share_on_the_near_atoms": 0.86, "largest_shares": {"Hf23": 0.2, "Hf32": 0.17, "Hf28": 0.11, "Hf27": 0.09}}, {"eV": 6.24, "spin": "both", "filling": 0.0, "share_on_the_near_atoms": 0.55, "largest_shares": {"Hf23": 0.21, "Hf32": 0.1, "Hf12": 0.07, "O86": 0.04}}], "included_correction_for_periodic_images_eV": 0.04, "near_atoms_angstrom": {"Hf23": [-1.62, 0.01, -0.71], "Hf32": [0.42, -1.03, 1.61], "Hf27": [1.59, 1.24, -0.46], "O77": [2.28, -0.51, 0.68], "O86": [-0.51, 0.3, -2.51], "O94": [-0.83, 0.28, 2.53], "O69": [2.05, -0.35, -1.92], "O73": [-2.21, 1.75, 0.77], "O81": [1.16, 2.46, 1.22], "O52": [-1.85, -2.02, -1.39], "O90": [-1.19, -2.45, 1.43], "O54": [0.61, 2.68, -1.47], "O66": [1.31, -2.85, 0.67], "Hf38": [-0.69, 2.37, 2.07], "Hf28": [-0.55, -3.22, -0.42], "O70": [-3.22, -0.6, 0.62], "O74": [0.91, -2.63, -2.08], "O62": [-2.42, 1.85, -1.86], "O120": [2.0, -0.22, 3.27], "O67": [3.46, 1.73, 0.53], "O76": [-3.66, -0.39, -1.99], "O107": [0.85, -2.49, 3.32], "O78": [3.19, 1.89, -2.09]}}, "change of HSE06's formation energy in a cell of twice the area, eV": 0.02}], "to_add_to_HSE06's_formation_energies_eV": {"with O from orthorhombic HfO₂ that is in equilibrium with the element Hf": -5.42}, "agreement_of_the_functionals": {"formation_energies_of_one_sign": "4 of 5"}, "run_times": ["r²SCAN relaxation in our DFT code, 9 runs (260 to 261 atoms): 95 to 592 s each on 16 vCPUs (AMD EPYC, Intel Xeon).", "search of the defect's forms with the learned potential PET-MAD, 2 runs (260 atoms): 172 to 182 s each on 16 vCPUs (AMD EPYC, Intel Xeon).", "r²SCAN single point with a search for lower states in our DFT code, 6 runs (260 to 261 atoms): 261 to 643 s each on 16 vCPUs (AMD EPYC).", "r²SCAN rough single points on the proposed forms in our DFT code, 2 runs (260 atoms): 49 to 52 s each on 16 vCPUs (AMD EPYC).", "relaxations with a learned potential, and not DFT, 10 runs (260 atoms): 8 to 14 s each on one shared H100.", "HSE06 relaxation in our DFT code (261 atoms): 481 s on 32 vCPUs (AMD EPYC).", "HSE06 single point with a search for lower states in our DFT code, 11 runs (260 to 261 atoms): 51 to 106 s each on one H200.", "HSE06 relaxation in our DFT code, 6 runs (260 to 522 atoms): 18 to 42 s each on one H200.", "HSE06 single point with a search for lower states in our DFT code, 3 runs (260 atoms): 58 to 67 s each on one H100.", "HISS single point with a search for lower states in our DFT code (260 atoms): 92 s on one H100.", "HISS single point with a search for lower states in our DFT code, 5 runs (260 to 261 atoms): 74 to 109 s each on one H200.", "TASK single point with a search for lower states in our DFT code, 6 runs (260 to 261 atoms): 337 to 754 s each on 16 vCPUs (AMD EPYC).", "HSE06 relaxation in our DFT code, 5 runs (521 atoms): 1,710 to 4,277 s each on 60 vCPUs (AMD EPYC, Intel Xeon)."]}